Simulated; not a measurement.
{"formula": "Na3Yb2(BO3)3", "space_group": "Amm2", "property": "effective masses", "method": {"name": "r²SCAN without spin–orbit coupling or phonons, as the bare bands' conductivity masses, averaged over each edge's carriers at 300 K", "program": "The DFT code and BoltzTraP2 26.3.1"}, "notes": ["A carrier's mass is the harmonic mean over directions.", "The distance to the next band is the least at one k-point, among the states within 0.1 eV of the edge.", "The masses are averaged over magnetic domains.", "Spin–orbit coupling on its heavy atoms can change the masses markedly.", "The moments are held in their order, which a real crystal may have lost at 300 K. Another order, even of nearly the same energy, can halve or double a heavy mass.", "Values are capped at 50 mₑ. A heavier mass is only rough, and the interpolation's noise can make it far too light.", "The remaining notes are on the crystal's structure and ground state.", "r²SCAN binds trivalent Yb too weakly, by about 0.6 eV for each Yb atom beyond its usual error, and divalent YbCl₂ by 0.4, in our tests against measurement. It also puts Yb's filled 4f levels too high, which narrows the gap of a compound of divalent Yb or closes it.", "Beside the open 4f shell of trivalent Ce, Eu or Yb, the gap in r²SCAN usually opens at the 4f levels, and was 4 to 8 times too narrow in our tests on five oxides.", "With spin–orbit coupling a gap in r²SCAN is usually too narrow, so it needn't be nearer the real one than the gap without.", "r²SCAN can choose the wrong magnetic order, or give one to a crystal that really has none."], "caution": "Some of these results are doubtful; see the notes after them.", "values": {"electron_mass_mₑ": 33, "electron_masses_by_direction_mₑ": {"along b": 15, "along c": 41, "along a": "over 50"}, "electron_density_of_states_mass_mₑ": 19, "effective_density_of_conduction_states_at_300_K_per_cm3": 2.1e+21, "distance_to_the_next_conduction_band_of_its_spin_eV": 0.03, "hole_mass_mₑ": 3.4, "hole_masses_by_direction_mₑ": {"along a": 2.0, "along c": 3.8, "along b": 8.8}, "hole_density_of_states_mass_mₑ": 3.6, "effective_density_of_valence_states_at_300_K_per_cm3": 1.7e+20, "distance_to_the_next_valence_band_of_its_spin_eV": 0.09}, "structure": {"cell": {"a": 5.063, "b": 10.885, "c": 6.651}, "sites": [["Na", "2a", 0, 0, 0], ["Na", "2a", 0, 0, 0.4579], ["Na", "2b", 0.5, 0, 0.7024], ["Yb", "4e", 0.5, 0.2108, 0.3437], ["B", "2b", 0.5, 0, 0.1234], ["B", "4d", 0, 0.226, 0.6643], ["O", "2b", 0.5, 0, 0.3313], ["O", "4d", 0, 0.1585, 0.2401], ["O", "4e", 0.5, 0.1097, 0.0239], ["O", "8f", 0.2379, 0.1661, 0.6346]], "relaxed_in": "r²SCAN", "starting_structure": "a guess, made by putting other elements into another crystal's structure, and relaxing or resizing it with learned potentials"}, "ground_state": {"method": "r²SCAN", "program": "dft", "energy_above_hull_meV_per_atom": 15, "magnetic_order": "antiferromagnetic"}, "notes_on_the_results": {"notes": ["Electrons: 15.4 mₑ along b, 40.7 along c and 1100 along a, with a harmonic mean of 33.2. Their density-of-states mass, with all bands and valleys, is 19.3 mₑ. At the edge's own wavevector, the next band of its spin lies 0.10 eV higher. Among the states within 0.1 eV of the edge, that vertical distance falls to about 0.03 eV.", "The gap of these bands, 0.56 eV, is well under HSE06's, 4.00, so their edges may be other states than the real ones, or have other shapes.", "The magnetic cell is twice as large as the crystal's primitive cell. That folds the bands, so the next band can be the same one, brought from another wavevector.", "The remaining notes are on the crystal's structure and ground state.", "In its magnetic order, a distortion strains the crystal by up to 0.3% and shifts atoms by up to 0.02 Å, which is averaged out in the structure that is given.", "The ground state's band edges weren't searched for again with spin–orbit coupling, so its gap with that may be too wide."], "on_the_method": {"known_error": "We have no test on magnets or on bands as narrow as its electrons' and holes', whose masses depend strongly on the functional, and whose real carriers often hop as small polarons."}}, "run_times": {"this_property": ["r²SCAN single point with band energies, 6 runs (34 atoms, 144 k-points, spin-polarised): from 2.6 min (bands at 54 k-points) to 4.9 min (bands at 240 k-points) on 16 vCPUs (Intel Xeon), summing to 24 min.", "BoltzTraP2, band interpolation and Boltzmann transport (34 atoms, 16 bands, 254 irreducible k-points): 5 s on 4 vCPUs (AMD EPYC).", "Together these used 6.5 vCPU-hours."]}}